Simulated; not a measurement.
{"formula": "RbInI2", "space_group": "R-3m", "property": "spin–orbit splittings at the band edges", "method": {"name": "r²SCAN with spin–orbit coupling", "program": "dft", "known_error": "In our tests on 11 semiconductors with no atom heavier than tellurium, r²SCAN's split-off energies were typically 5% under the measured ones (in Carrier and Wei, arXiv:cond-mat/0403409), while its gaps are usually too narrow, and its spin splittings have had only one test against measurement (Sakano et al., arXiv:1205.3005)."}, "notes": ["The bands, and so the gap, were made self-consistent with spin–orbit coupling, with no atom moved.", "The crystal has an inversion, which with time reversal keeps every level twofold, so no band's spins are split.", "Coordinates of k are in the reciprocal axes of the conventional cell.", "The remaining notes are on the crystal's structure and ground state.", "The gap of a halide in r²SCAN+rVV10 is typically 25 to 35% too narrow, by our tests."], "values": {"r²SCAN_gap_without_the_coupling_eV": 2.86, "r²SCAN_gap_with_the_coupling_eV": 2.76, "valence_top_at": "zone-boundary point k = (0, 0, 1.5)", "conduction_bottom_at": "zone-boundary point k = (0, 0, 1.5)", "valence_spin_splitting_meV": 0, "valence_spin_splitting_coefficient_α_eV_Å": 0, "conduction_spin_splitting_meV": 0, "conduction_spin_splitting_coefficient_α_eV_Å": 0}, "structure": {"cell": {"a": 5.028, "c": 24.685}, "sites": [["Rb", "3a", 0, 0, 0], ["In", "3b", 0, 0, 0.5], ["I", "6c", 0, 0, 0.2455]], "relaxed_in": "r²SCAN+rVV10", "starting_structure": "a calculated one from the Alexandria database"}, "ground_state": {"method": "r²SCAN+rVV10", "program": "dft", "energy_above_hull_meV_per_atom": 46, "magnetic_order": "none"}, "notes_on_the_results": {"notes": ["Without the coupling, neither edge is a threefold level that lies clear of the other bands, so no split-off energy is given."]}, "run_times": {"this_property": ["r²SCAN single point, 2 runs (4 atoms): 6 s (64 k-points) and 6 s (256 k-points) on 4 vCPUs (Intel Xeon).", "r²SCAN single point with band energies, 2 runs (4 atoms, 64 k-points): 6 s (bands at 35 k-points) and 8 s (bands at 31 k-points) on 4 vCPUs (Intel Xeon).", "r²SCAN+SOC single point with band energies (4 atoms, 64 k-points, with a search for the band edges over many further k-points): 4 s on 16 vCPUs (AMD EPYC).", "Together these used 2.8 vCPU-minutes."]}}